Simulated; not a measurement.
{"material": "amorphous WO₃", "defect": "Ce in place of W", "method": "These results are calculated by density functional theory, in the hybrid HSE06 unless a key names another functional. The film is modelled by 6 periodic cells, with no surface, which were chosen from 7 for a low energy and a wide gap. First the learned potential PET-MAD-S 1.6 quenched them from the melt at about 70 K/ps, with springs to keep hot anions from pairing. r²SCAN then aged each by keeping whichever of over 100 local disturbances lowered it, and r²SCAN+rVV10 relaxed it to zero stress. Plain r²SCAN then relaxed its atoms once more. Each site is a random W atom of a cell. The film only relaxes about the defect, and isn't melted or annealed with it, so an impurity that was there during growth may be bonded otherwise. Our plane-wave PAW DFT code relaxed each charge at fixed volume and spin, first in r²SCAN (500 eV) from distorted starts and from the neighbouring charges' structures, and then in HSE06 (450 eV) from the best of those, at Γ. Spin–orbit coupling and zero-point motion are left out. Charged cells have Kumagai and Oba's correction, and vertical levels that of Gake et al., both in our own code, with the film's dielectric constants from perturbation theory in r²SCAN, at Γ in one to three of its cells.", "known_error": "In our tests, mostly on vacancies, H and main-group guests in oxides and nitrides, a site's thermodynamic level in HSE06 moved by 0.05 eV in VASP at the same structures (root mean square), by 0.2 in a cell four times as large, and by 0.2 with 60% more starts, which moved a mean of six sites by 0.1. Most hardly moved, and a few by 1 eV or more. Those starts moved HSE06's vertical levels by 0.4 eV, and formation energies in both HSE06 and r²SCAN by 0.2, apart from two sites in Si₃N₄. Where we compared them, HSE06's gaps of such cells lay from about 1.5 eV under measured ones (SiO₂ and AlN) to about 1 over (Nb₂O₅), so whether a level near an edge is in a real film's gap isn't settled.", "check_against_measurements": "In HSE06, eleven vertical levels in amorphous oxides were 0.9 eV from measured absorption, photoemission and detrapping energies (root mean square), which misses our bar of 0.6, though an absorption also has the attraction that these leave out. The error in a change was 1.2 eV, against 2.1 for predicting none. HSE06's thermodynamic levels in two silicate glasses failed against redox potentials in melts: under 80% of pairs were in order, and changes were worse than predicting none. A melt compensates each charge and these cells don't, and the errors follow the defect's charge, by about 1 eV for each unit.", "definitions": "A level is the Fermi level at which two relaxed charges are equal in energy, whatever barrier lies between them. A vertical level keeps the atoms of its first charge, and has no attraction between electron and hole. Each method's edges are its own highest filled and lowest empty levels of the same cell with nothing added. They can be tail states, and they and the film's own traps can lie on the miscoordinated atoms that a fast quench leaves. U is the level at which a charge gains an electron less that at which it loses one. It is given only at sites where every carrier is on or beside the defect, and the spin on the Ce changes in both steps with no bond between anions made or broken, so its mean needn't be the difference of the mean levels. A carrier counts as spread if under about half of it lies in a sphere of 15 atoms' volume. So small a cell can't hold a shallow, hydrogen-like state. A state with no unpaired electron is spin-restricted. Each method has its own state of each charge, which is the lowest that it found, except that one with a spread carrier has to be 0.7 eV lower to count, and one with a carrier trapped elsewhere 0.5 eV. Charges that weren't tried can be lower, as the film itself can trap further carriers. A bond is any contact within 0.45 Å of the covalent radii's sum that no third atom bridges at over 80°. Formation energies have the Fermi level at the method's own valence edge, and exchange atoms with fcc Ce and bcc W. They leave out what the glass itself gained, where undoing the defect shows a gain. If the Ce held all the change, its formal valence would be the charge plus 6. An atom's spin or share is that in its Voronoi cell.", "charges_tried": ["0", "−1", "−2", "−3"], "site": "1 of 6", "place_angstrom": [4.22, 13.72, 13.23], "bonds_of_the_W_that_was_there_in_r2scan": "O at 1.78, O at 1.82, O at 1.82, O at 1.91, O at 2.19, O at 2.20 Å", "the_host_cells_atoms_by_number_of_bonds_in_r2scan": {"O": {"1": 15, "2": 64, "3": 2}, "W": {"4": 1, "5": 11, "6": 15}}, "structure_before_relaxing_made_from_the_r2scan_host": {"lattice_angstrom": [[7.698, -0.561, 0.898], [-0.561, 14.321, 0.004], [0.907, 0.011, 14.801]], "positions_angstrom": {"O1": [1.35, 9.5, 7.92], "O2": [3.73, 1.76, 2.95], "O3": [6.06, 6.35, 1.94], "O4": [3.58, 9.76, 12.14], "O5": [6.29, 10.19, 11.89], "O6": [10.1, 3.61, 9.81], "O7": [5.3, 1.0, 10.21], "O8": [7.81, 2.11, 10.06], "O9": [10.26, 9.09, 4.66], "O10": [-0.92, -0.09, 4.93], "O11": [8.85, 5.37, 15.01], "O12": [6.98, 7.35, 10.54], "O13": [1.47, 10.93, 5.85], "O14": [10.16, 1.88, 11.82], "O15": [6.04, 0.47, 13.98], "O16": [12.64, 7.96, 5.04], "O17": [3.41, 7.59, 2.33], "O18": [2.94, 11.73, 7.85], "O19": [9.33, 4.67, 7.25], "O20": [7.71, 2.51, 12.82], "O21": [6.68, 5.74, 7.9], "O22": [13.32, 10.51, 4.89], "O23": [8.38, 12.3, 5.19], "O24": [4.68, 11.65, 13.75], "O25": [2.79, 12.42, 12.19], "O26": [9.25, 10.91, 2.98], "O27": [7.54, -0.59, 10.08], "O28": [14.45, 11.84, 2.8], "O29": [15.32, 9.04, 5.65], "O30": [7.5, 1.92, 3.49], "O31": [13.77, 7.51, 7.34], "O32": [2.96, 8.09, 13.92], "O33": [8.05, 4.69, 2.91], "O34": [3.86, 0.63, 12.33], "O35": [0.86, 11.74, 9.44], "O36": [11.8, 11.4, 2.44], "O37": [4.53, 11.26, 10.05], "O38": [1.59, 0.71, 1.72], "O39": [5.66, 7.35, 14.58], "O40": [6.41, 5.96, 4.95], "O41": [5.16, 14.16, 3.34], "O42": [6.26, 4.53, 14.89], "O43": [10.97, 11.66, 4.98], "O44": [2.15, 10.61, 14.28], "O45": [1.21, 7.3, 3.85], "O46": [2.71, 8.28, 6.01], "O47": [2.48, 6.06, 0.59], "O48": [1.61, 8.01, 11.43], "O49": [3.02, 2.79, 6.29], "O50": [3.92, 9.3, 8.51], "O51": [3.57, -0.01, 6.26], "O52": [0.04, 13.15, 12.0], "O53": [5.75, 1.41, 7.74], "O54": [0.39, 8.53, 13.76], "O55": [9.5, 4.7, 12.18], "O56": [-0.97, 11.02, 7.58], "O57": [8.79, 0.45, 14.3], "O58": [4.68, 4.62, 6.33], "O59": [1.46, 1.26, 4.37], "O60": [5.32, 12.97, 8.17], "O61": [3.41, 4.15, 13.48], "O62": [2.15, 3.82, 3.98], "O63": [4.08, 6.82, 7.68], "O64": [5.48, 3.75, 3.25], "O65": [5.77, 1.68, 1.38], "O66": [7.61, 4.64, 10.55], "O67": [0.95, 3.47, 14.45], "O68": [15.32, 14.36, 8.68], "O69": [1.82, 7.13, 9.02], "O70": [3.18, 13.22, 14.75], "O71": [7.22, 6.05, 12.89], "O72": [12.82, 10.08, 7.37], "O73": [0.56, 13.01, 6.88], "O74": [9.86, 2.79, 2.2], "O75": [5.25, 1.82, 5.08], "O76": [3.35, 1.48, 8.54], "O77": [2.06, 13.84, 10.21], "O78": [3.59, 6.15, 4.65], "O79": [10.97, 9.08, 1.63], "O80": [5.22, 13.01, 11.88], "O81": [1.01, 10.56, 11.9], "W82": [2.88, 4.51, 5.45], "W83": [3.47, 1.08, 10.26], "W84": [5.54, 6.21, 6.75], "W85": [8.1, 6.28, 11.2], "W86": [1.76, 9.12, 12.82], "W87": [7.0, 0.78, 9.23], "W88": [1.99, 2.05, 2.68], "W89": [13.01, 11.81, 3.7], "W90": [4.63, 11.38, 8.18], "W91": [3.36, 11.4, 15.31], "W92": [4.3, 1.49, 6.63], "W93": [13.62, 8.93, 6.13], "W94": [6.47, 5.24, 3.3], "W95": [7.61, 1.66, 14.37], "W96": [0.75, 11.34, 7.63], "W97": [2.8, 7.82, 4.11], "W98": [1.26, 12.29, 11.23], "W99": [5.77, 1.7, 3.2], "W100": [4.83, 11.04, 11.89], "W101": [2.71, 8.23, 7.85], "W102": [3.22, 7.78, 0.5], "W103": [7.18, 5.96, 14.72], "W104": [0.7, -0.03, 5.43], "W105": [9.05, 3.36, 11.13], "W106": [2.44, 4.53, 14.81], "W107": [9.48, 10.79, 4.98], "Ce108": [4.22, 13.72, 13.23]}}, "gap_in_hse06_ev": 3.86, "gap_in_r2scan_ev": 2.8, "levels": [{"charges": "0/−1", "above_valence_edge_in_hse06_ev": 2.42, "below_conduction_edge_in_hse06_ev": 1.44, "above_valence_edge_in_r2scan_ev": 2.17}, {"charges": "−1/−2", "above_valence_edge_in_hse06_ev": 1.38, "below_conduction_edge_in_hse06_ev": 2.47, "above_valence_edge_in_r2scan_ev": 0.12}, {"charges": "−2/−3", "above_valence_edge_in_hse06_ev": 2.89, "below_conduction_edge_in_hse06_ev": 0.96, "above_valence_edge_in_r2scan_ev": 2.52}, {"charges": "0/−2", "above_valence_edge_in_hse06_ev": 1.9, "below_conduction_edge_in_hse06_ev": 1.96, "above_valence_edge_in_r2scan_ev": 1.15}], "vertical_levels": [{"from_charge": "0", "to_charge": "−1", "above_valence_edge_in_hse06_ev": 3.61, "below_conduction_edge_in_hse06_ev": 0.24}, {"from_charge": "−1", "to_charge": "0", "above_valence_edge_in_hse06_ev": 1.27, "below_conduction_edge_in_hse06_ev": 2.59}, {"from_charge": "−2", "to_charge": "−3", "above_valence_edge_in_hse06_ev": 4.13, "below_conduction_edge_in_hse06_ev": -0.28, "notes_on_hse06": ["Here it lies within the conduction band."]}, {"from_charge": "−3", "to_charge": "−2", "above_valence_edge_in_hse06_ev": 1.68, "below_conduction_edge_in_hse06_ev": 2.18}], "states_in_hse06": [{"charge": "0", "unpaired_electrons": 0, "carriers": "on or beside the defect", "lowest_of_the_charges_tried_at_fermi_levels": "below 1.90 eV", "formation_energy_in_r2scan_ev": -0.98, "bonds_of_the_added_Ce": "O at 2.18, O at 2.18, O at 2.18, O at 2.37, O at 2.43, O at 2.46, O at 2.72 Å", "new_bonds_between_anions": ["O27–O80 at 1.39 Å"], "unpaired_electrons_tried_in_either_method": [0, 2], "starts": {"HSE06": 2, "r²SCAN": 19}, "largest_force_ev_per_angstrom": 0.034, "relaxed_positions_of_atoms_that_moved_over_0.15_angstrom": {"O2": [3.61, 1.98, 3.17], "O3": [5.94, 6.27, 1.89], "O5": [6.29, 10.14, 12.1], "O6": [9.3, 3.3, 9.47], "O7": [4.84, 0.3, 9.95], "O8": [7.07, 1.91, 10.14], "O12": [7.05, 7.48, 10.57], "O14": [9.48, 1.74, 11.61], "O15": [5.13, 1.9, 14.2], "O18": [3.0, 11.65, 7.99], "O19": [9.49, 4.93, 7.26], "O20": [7.3, 2.86, 12.74], "O23": [8.49, 12.37, 5.29], "O24": [4.68, 11.78, 13.66], "O25": [2.95, 12.51, 11.8], "O27": [6.96, -0.84, 10.65], "O30": [7.37, 2.05, 3.79], "O34": [3.71, 1.05, 12.01], "O37": [4.8, 11.13, 10.04], "O38": [1.53, 0.7, 2.02], "O42": [6.35, 4.4, 14.8], "O46": [2.88, 8.23, 6.02], "O49": [2.98, 2.95, 6.32], "O51": [3.19, 0.17, 6.46], "O52": [0.24, 13.09, 12.2], "O53": [5.67, 1.28, 7.78], "O55": [9.38, 4.58, 11.84], "O56": [-0.9, 10.71, 7.49], "O57": [7.18, 0.5, 14.04], "O59": [1.37, 1.36, 4.61], "O62": [2.0, 3.95, 4.07], "O64": [5.38, 3.81, 3.48], "O65": [5.69, 1.89, 1.62], "O66": [7.26, 4.76, 10.53], "O67": [0.85, 3.44, 14.3], "O68": [15.18, 14.03, 9.05], "O70": [3.12, 13.21, 14.9], "O73": [0.52, 12.86, 6.93], "O74": [9.65, 2.74, 2.27], "O75": [5.08, 1.71, 5.25], "O76": [3.39, 1.85, 8.66], "O77": [1.6, 13.95, 10.02], "O78": [3.69, 6.18, 4.54], "O80": [5.57, 13.08, 11.7], "W83": [3.1, 1.07, 10.3], "W87": [6.54, 0.48, 9.27], "W88": [1.86, 2.11, 2.86], "W92": [4.08, 1.58, 6.8], "W95": [6.93, 2.21, 14.34], "W99": [5.69, 1.7, 3.37], "W104": [0.73, -0.04, 5.58], "W105": [8.54, 3.28, 10.98], "Ce108": [4.36, 14.2, 13.4]}}, {"charge": "−1", "unpaired_electrons": 1, "carriers": "on or beside the defect", "formation_energy_in_r2scan_ev": 1.19, "correction_included_in_hse06_ev": 0.0, "bonds_of_the_added_Ce": "O at 2.35, O at 2.35, O at 2.36, O at 2.43, O at 2.49, O at 2.58, O at 2.70 Å", "new_bonds_between_anions": ["O27–O80 at 1.40 Å"], "atoms_with_most_spin": [{"atom": "Ce108", "spin": 0.99}], "other_minima": [{"uncorrected_energy_over_this_in_hse06_ev": 0.09, "unpaired_electrons": 1, "carriers": "some trapped elsewhere in the film"}, {"uncorrected_energy_over_this_in_hse06_ev": 0.16, "unpaired_electrons": 1}, {"uncorrected_energy_over_this_in_hse06_ev": 0.29, "unpaired_electrons": 1}], "unpaired_electrons_tried_in_either_method": [1], "starts": {"HSE06": 4, "r²SCAN": 11}, "largest_force_ev_per_angstrom": 0.021, "relaxed_positions_of_atoms_that_moved_over_0.15_angstrom": {"O2": [3.62, 1.96, 3.14], "O5": [6.32, 10.12, 12.13], "O6": [9.05, 3.25, 9.37], "O7": [4.77, 0.18, 9.85], "O8": [6.91, 1.85, 10.17], "O12": [7.08, 7.52, 10.59], "O14": [9.34, 1.7, 11.5], "O15": [5.15, 2.08, 14.26], "O18": [3.01, 11.62, 8.01], "O19": [9.48, 4.93, 7.24], "O20": [7.27, 2.95, 12.7], "O23": [8.51, 12.37, 5.31], "O25": [2.97, 12.52, 11.79], "O27": [6.96, -0.92, 10.6], "O30": [7.37, 2.05, 3.83], "O32": [3.02, 8.01, 13.8], "O34": [3.76, 1.31, 11.85], "O37": [4.83, 11.09, 10.05], "O38": [1.5, 0.7, 2.02], "O46": [2.89, 8.21, 6.03], "O49": [2.96, 2.96, 6.32], "O51": [3.17, 0.19, 6.5], "O52": [0.27, 13.05, 12.22], "O53": [5.66, 1.24, 7.74], "O55": [9.36, 4.53, 11.73], "O56": [-0.89, 10.7, 7.47], "O57": [7.21, 0.59, 14.01], "O59": [1.4, 1.37, 4.62], "O60": [5.42, 12.82, 8.17], "O62": [2.03, 3.95, 4.05], "O63": [4.18, 6.75, 7.78], "O64": [5.39, 3.81, 3.45], "O65": [5.76, 1.88, 1.62], "O66": [7.18, 4.8, 10.54], "O67": [0.86, 3.51, 14.3], "O68": [15.15, 14.04, 9.06], "O70": [2.99, 13.15, 14.94], "O73": [0.53, 12.87, 6.95], "O74": [9.66, 2.73, 2.26], "O75": [5.06, 1.73, 5.24], "O76": [3.45, 1.97, 8.66], "O77": [1.6, 13.95, 10.04], "O78": [3.71, 6.18, 4.57], "O80": [5.62, 13.01, 11.69], "O81": [1.15, 10.53, 11.81], "W83": [3.06, 1.13, 10.24], "W87": [6.47, 0.41, 9.27], "W88": [1.88, 2.12, 2.85], "W90": [4.68, 11.24, 8.22], "W92": [4.09, 1.6, 6.79], "W95": [6.9, 2.28, 14.31], "W99": [5.71, 1.7, 3.36], "W104": [0.74, -0.02, 5.6], "W105": [8.42, 3.27, 10.93], "Ce108": [4.34, 14.23, 13.35]}}, {"charge": "−2", "unpaired_electrons": 0, "lowest_of_the_charges_tried_at_fermi_levels": "above 1.90 eV and below 2.89 eV", "formation_energy_in_r2scan_ev": 1.31, "correction_included_in_hse06_ev": -0.02, "bonds_of_the_added_Ce": "O at 2.04, O at 2.16, O at 2.26, O at 2.32, O at 2.42, O at 2.60, O at 2.65 Å", "unpaired_electrons_tried_in_either_method": [0, 2], "starts": {"HSE06": 2, "r²SCAN": 14}, "largest_force_ev_per_angstrom": 0.051, "relaxed_positions_of_atoms_that_moved_over_0.15_angstrom": {"O2": [3.67, 1.9, 2.95], "O5": [6.29, 10.3, 12.0], "O6": [9.9, 3.61, 9.68], "O7": [5.23, 0.8, 10.06], "O8": [7.57, 2.23, 9.94], "O14": [9.83, 1.83, 11.64], "O15": [5.22, 1.99, 14.07], "O17": [3.29, 7.48, 2.35], "O20": [7.51, 2.81, 12.69], "O24": [4.63, 11.53, 13.88], "O25": [2.88, 12.47, 12.03], "O26": [9.3, 10.8, 3.07], "O30": [7.44, 2.06, 3.68], "O34": [3.77, 0.9, 12.08], "O42": [6.41, 4.44, 14.77], "O45": [1.2, 7.31, 4.01], "O51": [3.42, 0.02, 6.38], "O52": [0.2, 13.22, 12.02], "O55": [9.44, 4.72, 12.04], "O56": [-0.89, 10.83, 7.59], "O57": [7.22, 0.47, 14.07], "O65": [5.77, 1.87, 1.53], "O66": [7.49, 4.76, 10.5], "O67": [0.91, 3.48, 14.27], "O70": [3.04, 13.16, 14.97], "O75": [5.1, 1.73, 5.08], "O76": [3.43, 1.69, 8.54], "O77": [2.01, 13.88, 10.04], "O79": [10.9, 8.95, 1.72], "O80": [5.34, 13.0, 11.98], "W92": [4.18, 1.49, 6.74], "W95": [6.98, 2.2, 14.27], "W100": [4.85, 11.17, 11.96], "W105": [8.9, 3.38, 11.02], "Ce108": [4.44, 14.09, 13.45]}}, {"charge": "−3", "unpaired_electrons": 1, "carriers": "on or beside the defect", "lowest_of_the_charges_tried_at_fermi_levels": "above 2.89 eV", "formation_energy_in_r2scan_ev": 3.83, "correction_included_in_hse06_ev": 0.06, "bonds_of_the_added_Ce": "O at 2.27, O at 2.32, O at 2.36, O at 2.40, O at 2.48, O at 2.69, O at 2.79 Å", "atoms_with_most_spin": [{"atom": "Ce108", "spin": 0.98}], "unpaired_electrons_tried_in_either_method": [1], "starts": {"HSE06": 1, "r²SCAN": 9}, "largest_force_ev_per_angstrom": 0.044, "relaxed_positions_of_atoms_that_moved_over_0.15_angstrom": {"O5": [6.33, 10.26, 12.07], "O6": [9.62, 3.56, 9.54], "O7": [5.1, 0.5, 9.93], "O8": [7.29, 2.21, 9.95], "O12": [7.03, 7.51, 10.57], "O14": [9.6, 1.79, 11.51], "O15": [5.18, 2.14, 14.21], "O17": [3.36, 7.44, 2.37], "O19": [9.26, 4.72, 7.1], "O20": [7.37, 2.91, 12.65], "O23": [8.51, 12.33, 5.28], "O24": [4.58, 11.46, 13.92], "O25": [2.93, 12.5, 11.94], "O26": [9.29, 10.78, 3.12], "O30": [7.42, 2.06, 3.77], "O32": [3.07, 8.02, 13.82], "O34": [3.8, 1.23, 11.95], "O37": [4.68, 11.14, 10.07], "O38": [1.44, 0.75, 1.78], "O42": [6.45, 4.52, 14.83], "O49": [2.89, 2.87, 6.25], "O51": [3.34, 0.09, 6.45], "O52": [0.26, 13.21, 12.11], "O53": [5.73, 1.31, 7.56], "O55": [9.37, 4.68, 11.93], "O56": [-0.88, 10.81, 7.56], "O57": [7.21, 0.58, 14.04], "O60": [5.44, 12.87, 8.18], "O65": [5.84, 1.9, 1.56], "O66": [7.35, 4.81, 10.49], "O67": [0.92, 3.52, 14.22], "O70": [2.91, 13.12, 15.0], "O74": [9.72, 2.76, 2.14], "O75": [5.02, 1.78, 5.07], "O76": [3.49, 1.91, 8.56], "O77": [1.91, 13.93, 10.04], "O79": [10.84, 8.91, 1.8], "O80": [5.47, 12.89, 12.01], "W83": [3.3, 1.13, 10.25], "W86": [1.89, 9.14, 12.74], "W87": [6.8, 0.68, 9.21], "W92": [4.15, 1.56, 6.74], "W95": [6.94, 2.29, 14.26], "W100": [4.93, 11.19, 11.98], "W105": [8.71, 3.35, 10.95], "Ce108": [4.35, 14.2, 13.48]}}]}